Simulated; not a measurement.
{"formula": "Cu2CdSiSe2S2", "space_group": "C2", "property": "point defect", "of": {"defect": "Mn on Cu's site"}, "method": {"name": "r²SCAN supercell at one k-point, searched from several starting structures in PBEsol, corrected for its size, and set against HSE06's band edges", "program": "VASP 6.6.1, with our DFT code for the band edges and the permittivity, and pydefect 0.10.1 for the correction", "known_error": "Twenty-nine levels of Ti to Cu, nearly all in tetrahedral semiconductors, were 0.2 eV from measured ones on average, but both in gaps of over 3.5 eV were 0.8 too high; formation energies were 0.5 eV off for Schottky and Frenkel pairs, nearly all in halides, and a like calculation of neutral oxygen vacancies was 0.8 eV off."}, "notes": ["Charges from +4 to −4 were calculated, in a supercell of 48 atoms whose images lie 10.3 Å apart. There, at one mean-value k-point, away from Γ, VASP relaxed 55 defect structures with PBEsol, and then, with r²SCAN, the best at each charge that the defect held. A relaxation stops, often at its first step in the second functional, once it is predicted to gain under 4 meV more in the first or 8 meV in the second, and that gain is counted. One that runs out of steps may have up to 50 meV left. The size correction (after Kumagai and Oba) uses a static permittivity of 9.6 to 10.7 by axis.", "Where Mn has a partly filled d or f shell, its levels are less sure, since r²SCAN misplaces such a shell.", "Only the nearest neighbours are listed, so longer bonds may be left out.", "The remaining notes are on the crystal's structure and ground state.", "r²SCAN puts Cu's and Ag's filled d levels too high, so such a compound's gap is typically 0.6 to 1.1 eV too narrow, and can close."], "caution": "Some of these results are doubtful; see the notes after them.", "values": {"stable_charges": null, "transition_levels": null, "formation_energy_with_fermi_level_at_valence_band_top_eV": null, "formation_energy_with_fermi_level_in_mid_gap_eV": null}, "structure": {"cell": {"a": 11.878, "b": 5.59, "c": 5.598, "beta": 117.18}, "sites": [["Cu", "4c", 0.2504, 0, 0.2791], ["Cd", "2a", 0, 0.4972, 0], ["Si", "2b", 0, 0.018, 0.5], ["Se", "4c", 0.1342, 0.7866, 0.8546], ["S", "4c", 0.1269, 0.2277, 0.4059]], "relaxed_in": "r²SCAN", "starting_structure": "a calculated one from the Open Quantum Materials Database"}, "ground_state": {"method": "r²SCAN", "program": "our DFT code", "energy_above_hull_meV_per_atom": 12, "magnetic_order": "none"}, "notes_on_the_results": {"notes": ["The band edges are HSE06's, by our DFT code, 1.9 eV apart. Aligned by the mean electrostatic potential, HSE06's valence-band top lies 0.65 eV below r²SCAN's, and its conduction-band bottom 0.13 eV above r²SCAN's, whose gap is 1.08 eV with the supercell's settings. Unless it is said below, a deep level stays put while those edges move, so its depth changes by that edge's shift.", "The defect's levels aren't settled, since at a charge of −4 the whole cell rearranged. Started from the same rearrangement, the perfect supercell gains nothing that matters in PBEsol, so the rearrangement is the defect's own, and reaches too far for this cell.", "The study goes on without counting those runs of the defect, so none of the numbers below is settled. That leaves no calculated state at a charge of −4, though one there may be stable. It may lie far lower, so any formation energy below may be far too high, and any charge beyond those that were calculated is a guess. As the Fermi level rises through the gap, the defect's charge goes from +1 to 0. (+1/0) isn't settled: at a charge of 0, a further electron may well be held like the one before it, but this method can't show by how much. It isn't known whether the defect can turn negative.", "At a charge of +1, with five unpaired electrons and 95% of the atoms' spin on one Mn, it has 2 S at 2.41 Å and 2 Se at 2.53 Å, where Cu had 2 S at 2.28 Å and 2 Se at 2.44 Å.", "Formation energy, not settled: 0.57 eV with the Fermi level in mid-gap (−0.36 eV at the valence-band top and 1.48 eV or less at the conduction-band bottom), under the conditions of growth that favour the defect most, with chemical potentials, counted from the elements at 0 K, of −1.37 eV for Mn and −0.01 eV for Cu, in equilibrium with solid CdSe from the Materials Project, solid Cu₄Si from our own calculations, solid Cd₄SiSe₆ from the Materials Project, solid Cu₅Si₂S₇ (structure by analogy), solid Cu₂CdSiSe₄ from the Materials Project and solid Cu₂MnSiS₄ from the Materials Project. Where the energy is below zero, the defect would form until it had moved the Fermi level. These energies put the crystal 12 meV per atom above its competing phases of other formulas, which is within the functional's error, so it is taken as level with them, which narrows the chemical potentials' range or fixes them.", "These further numbers aren't settled. A state at a charge of −4 isn't counted, since the whole cell rearranged. If it is counted, then by r²SCAN's own states, at +4, +3, +2, +1, 0, −1, −2, −3 and −4, (+1/0) lies 0.25 eV inside the conduction band, and the uncounted state at a charge of −4 misses being stable by 2.97 eV."]}, "run_times": {"this_property": ["Our DFT code, r²SCAN single point (8 atoms, 60 k-points): 9 s on 4 vCPUs (Intel Xeon 6975P-C).", "Our DFT code, HSE06 single point with band energies (8 atoms, 5×5×5 k-mesh, bands at 2 k-points): 2.1 min on 16 vCPUs (AMD EPYC).", "Our DFT code, r²SCAN single point with band energies (8 atoms, 128 k-points, bands at 4 k-points): 16 s on 4 vCPUs (AMD EPYC).", "Our DFT code, r²SCAN DFPT Γ-point phonons, permittivity and Born charges with their ground state (8 atoms, 128 k-points, 363-point k-mesh for the density and further k-points of its own for the field's response): 6.0 min on 4 vCPUs (Intel Xeon 6975P-C).", "pydefect, finite-size charge corrections, 60 runs: 2 to 4 s each on 4 vCPUs, summing to 2.3 min.", "Its runs, timed or not, include those on the perfect crystal, and any on an element, but not those behind its hull of competing phases."]}}